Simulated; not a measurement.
{"formula": "YMgNi4Sn2", "space_group": "R-3m", "property": "Mössbauer parameters", "of": {"nucleus": "119Sn"}, "method": {"name": "r²SCAN", "program": "dft", "known_error": "In our tests its isomer shifts missed 27 measured ones by 0.12 mm/s on average, and its splittings were typically a quarter off, and too large for tin(II)."}, "notes": ["The parameters are for atoms at rest. Velocities are for the γ ray of 23.87 keV. The splitting has the sign of eQVzz, for the excited level's tabulated quadrupole moment Q of −132 mb (Stone, IAEA, INDC(NDS)-0833, 2021).", "The isomer shift is against CaSnO₃ or SnO₂, from the density at the nucleus by a straight line that is fitted to the measured shifts of 27 sites. How well it ranks similar crystals hasn't been tested.", "Spin–orbit coupling is left out, which can move the gradients at and beside Sn. In our tests it moved some heavy elements' by next to nothing, and Bi's in Bi₂Se₃ by over half."], "values": {"sites": {"Sn": {"isomer_shift_mm_per_s": 1.42, "quadrupole_splitting_mm_per_s": -0.84, "Vzz_1e21_V_per_m2": 10.2, "asymmetry": 0, "Vzz_axis": "along c (towards a neighbouring Ni)"}}}, "structure": {"cell": {"a": 4.309, "c": 23.898}, "sites": [["Y", "3a", 0, 0, 0], ["Mg", "3b", 0, 0, 0.5], ["Ni", "6c", 0, 0, 0.1277], ["Ni", "6c", 0, 0, 0.3975], ["Sn", "6c", 0, 0, 0.2435]], "relaxed_in": "r²SCAN", "starting_structure": "a calculated one from the Alexandria database"}, "ground_state": {"method": "r²SCAN", "program": "dft", "energy_above_hull_meV_per_atom": 80, "magnetic_order": "none"}, "notes_on_the_results": {"notes": ["By Löwdin's projections, Sn's valence shell holds 1.42 s and 3.40 p electrons, of which the p orbital along the axis of Vzz holds 1.12 electrons, and the two across it 1.14 each on average. These counts move charge from anions to cations, so they compare only between sites with like neighbours, and to about 0.03 electron. In our tests an imbalance of under 0.2 electron followed the gradient poorly. In a few test crystals an s electron was worth about +3.6 mm/s of shift, and a p electron −0.4."]}, "run_times": {"this_property": ["r²SCAN single point with electric field gradients, 2 runs (8 atoms): 14 s (1,728 k-points) and 20 s (3,200 k-points) on 16 vCPUs (AMD EPYC).", "r²SCAN single point (8 atoms, 864 k-points): 29 s on 4 vCPUs (AMD EPYC).", "Together these used 11 vCPU-minutes."]}}